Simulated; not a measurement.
{"series": "XPS lines: The electrode's outermost N site at interface 1, in a stack of orthorhombic Hf₀.₅Zr₀.₅O₂ between TiN(111) electrodes with 5.6 more O per nm², by what takes it", "what_changes": "what takes it. The atom with the hole differs too, as each member says", "about": "These values are gathered from the members' own records, and the series may have further members that aren't given here. A pair of members is compared in the methods that have both. The methods disagree on it if two put it in opposite orders, each by more than any stated margin, and it's otherwise too close to tell if one is within that margin. Signs are counted likewise. A percentage is null where the mean size is within the margin. Agreement between methods doesn't show that they're right.", "quantities": [{"quantity": "the change that the defect makes in an atom's O 1s binding energy, in eV", "methods_and_checks": ["XPS binding energies by ΔSCF in VASP 6.6.1, with plane waves to 420 eV and PAW potentials, in the meta-GGA r²SCAN, the meta-GGA LAK and the GGA PBEsol, each self-consistent. A binding energy is the total energy with one core electron taken from one atom, less the ground state's, with the atoms held. The valence electrons relax about the hole. The hole is spherical and has no spin, and the other core electrons are frozen, so there are no multiplets, spin–orbit splittings, satellites or widths. The structures were relaxed beforehand in our DFT code's r²SCAN. The runs have the one k-point (¼, ¼, 0), 0.2 eV of Gaussian smearing and no spin. The electron goes to the Fermi level, so the cell stays neutral. The hole's periodic images are removed by this study's own model of a Gaussian charge between grounded plates, with the oxide's calculated optical permittivity. The metal's electrons screen the hole, partly on its own atom, whose gain is counted in the bands within about 1 eV of the Fermi level. Holes are made only in the metal and within about 5.5 Å of it, since in so small a cell a further one and its images can pull the oxide's conduction band down to the Fermi level. The defect has the lowest form that a search found near its site, from starts that were built by rule or proposed by learned potentials. It's named as it was built, and its bonds show what it became. Only a few of the added and near atoms have a hole. Most near ones were picked for a bond to an added atom or for the largest change of their potential in our DFT code, so they aren't typical. The Fermi level sets its charge. Its own images are removed by that model too, with the static permittivity and a charge that is fitted to the far atoms' levels. Each binding energy is calculated as a difference from the same line in a gas, and put on an absolute scale by the measured O 1s at 539.9 eV in H₂O (as given in Huang, J. Chem. Theory Comput., 20, 7990, 2024). A shift uses no measured value. Against measurements, this study's HSE06 values (r²SCAN's at metals) were off on average by 0.32 eV (28.4%) in 55 shifts of atoms at interfaces or defects (with the right sign in 50 of the 51 of 0.3 eV or more), 0.33 eV (12.1%) in 16 shifts between layers (with the right sign in 16 of the 16 of 0.3 eV or more) and 0.42 eV (42% of a typical shift of 1 eV) in 38 lines counted from another element's or from a metal's Fermi level. Our marks are 25% with nine right signs in ten for each of the first two groups, and 0.5 eV for the third. By those, the first misses. Without GeO₂'s values, whose miss led us to change Ge's PAW file, the first group was 0.29 eV (26.6%) off, and the first misses. 49 more measured values have no calculated one. A measured peak's assignment to a bonding is itself often inferred, and some were measured on another shell, as Ga's and Ge's 3d. Of the shifts in the first two groups, O's 12 were 0.50 eV (32.1%) off. As a test of the frozen core, HSE06's shifts between gas molecules were set against all-electron ΔSCF in PySCF: O 1s was, on average over 15 shifts, 0.02 eV (1%) off. Each value is one atom's, in one small model, and atoms of one bonding differ by a few tenths of an eV in a glass. The core is frozen but for the hole."], "members": [{"member": "Al in place of N (built at N102), in the electrode's outer plane at interface 1: O361, bonded to the added Al, with bonds to three Ti, one Al and one Hf", "note": "With the defect, Ti122 lies 3.0 Å from its own site in the clean stack; Al375 lies 2.0 Å from the site of N102, on which it was put; the added Al375 has taken the site of Ti122; 11 bonds beyond the defect's own atoms have formed or broken, so the changes include a rearrangement of the stack.", "r²SCAN": 0.48, "LAK": 0.43, "PBEsol": 0.53}, {"member": "Cl in place of N (built at N102), 0.9 Å into the electrode from the electrode's outer plane at interface 1: O145, 2.9 Å from the defect's centre, with bonds to three Ti and one Hf", "r²SCAN": -0.21, "LAK": -0.21, "PBEsol": -0.2}], "agreement": {"margin": 0.1, "all methods": {"on_each_member's_sign": {"agree": 2, "disagree": 0}, "on_each_pair's_order": {"agree": 1, "disagree": 0}}, "LAK against r²SCAN": {"on_each_member's_sign": {"agree": 2, "disagree": 0}, "on_each_pair's_order": {"agree": 1, "disagree": 0}, "mean_difference": -0.025, "mean_absolute_difference_as_percent_of_the_mean_size": 7.2, "mean_absolute_difference_in_changes_between_members_as_percent_of_their_mean_size": 7.2}, "PBEsol against r²SCAN": {"on_each_member's_sign": {"agree": 2, "disagree": 0}, "on_each_pair's_order": {"agree": 1, "disagree": 0}, "mean_difference": 0.03, "mean_absolute_difference_as_percent_of_the_mean_size": 8.7, "mean_absolute_difference_in_changes_between_members_as_percent_of_their_mean_size": 5.8}}}, {"quantity": "the change that the defect makes in an atom's Ti 2p binding energy, in eV", "methods_and_checks": ["XPS binding energies by ΔSCF in VASP 6.6.1, with plane waves to 420 eV and PAW potentials, in the meta-GGA r²SCAN, the meta-GGA LAK and the GGA PBEsol, each self-consistent. A binding energy is the total energy with one core electron taken from one atom, less the ground state's, with the atoms held. The valence electrons relax about the hole. The hole is spherical and has no spin, and the other core electrons are frozen, so there are no multiplets, spin–orbit splittings, satellites or widths. The structures were relaxed beforehand in our DFT code's r²SCAN. The runs have the one k-point (¼, ¼, 0), 0.2 eV of Gaussian smearing and no spin. The electron goes to the Fermi level, so the cell stays neutral. The hole's periodic images are removed by this study's own model of a Gaussian charge between grounded plates, with the oxide's calculated optical permittivity. The metal's electrons screen the hole, partly on its own atom, whose gain is counted in the bands within about 1 eV of the Fermi level. Holes are made only in the metal and within about 5.5 Å of it, since in so small a cell a further one and its images can pull the oxide's conduction band down to the Fermi level. The defect has the lowest form that a search found near its site, from starts that were built by rule or proposed by learned potentials. It's named as it was built, and its bonds show what it became. Only a few of the added and near atoms have a hole. Most near ones were picked for a bond to an added atom or for the largest change of their potential in our DFT code, so they aren't typical. The Fermi level sets its charge. Its own images are removed by that model too, with the static permittivity and a charge that is fitted to the far atoms' levels. Each binding energy is calculated as a difference from the same line in a gas, and put on an absolute scale by the measured Ti 2p₃/₂ at 465.4 eV in TiCl₄ (as given in Kahk, Faraday Discuss., 236, 364, 2022). A shift uses no measured value. Against measurements, this study's HSE06 values (r²SCAN's at metals) were off on average by 0.32 eV (28.4%) in 55 shifts of atoms at interfaces or defects (with the right sign in 50 of the 51 of 0.3 eV or more), 0.33 eV (12.1%) in 16 shifts between layers (with the right sign in 16 of the 16 of 0.3 eV or more) and 0.42 eV (42% of a typical shift of 1 eV) in 38 lines counted from another element's or from a metal's Fermi level. Our marks are 25% with nine right signs in ten for each of the first two groups, and 0.5 eV for the third. By those, the first misses. Without GeO₂'s values, whose miss led us to change Ge's PAW file, the first group was 0.29 eV (26.6%) off, and the first misses. 49 more measured values have no calculated one. A measured peak's assignment to a bonding is itself often inferred, and some were measured on another shell, as Ga's and Ge's 3d. As a test of the frozen core, HSE06's shifts between gas molecules were set against all-electron ΔSCF in PySCF: Ti 2p was, in one shift, 0.29 eV (7%) too large. Each value is one atom's, in one small model, and atoms of one bonding differ by a few tenths of an eV in a glass. The core is frozen but for the hole."], "members": [{"member": "Al in place of N (built at N102), in the electrode's outer plane at interface 1: Ti122, 3.1 Å from the defect's centre, with bonds to seven O and one Zr", "note": "With the defect, Ti122 lies 3.0 Å from its own site in the clean stack; Al375 lies 2.0 Å from the site of N102, on which it was put; the added Al375 has taken the site of Ti122; 11 bonds beyond the defect's own atoms have formed or broken, so the changes include a rearrangement of the stack.", "r²SCAN": -0.25, "LAK": -0.29, "PBEsol": -0.17}, {"member": "C in place of N (built at N102), 1.1 Å into the electrode from the electrode's outer plane at interface 1: Ti84, bonded to the added C, with bonds to five N and one C", "r²SCAN": -0.09, "LAK": -0.07, "PBEsol": -0.1}, {"member": "Cl in place of N (built at N102), 0.9 Å into the electrode from the electrode's outer plane at interface 1: Ti122, bonded to the added Cl, with bonds to three O, two N and one Cl", "r²SCAN": -0.59, "LAK": -0.62, "PBEsol": -0.52}, {"member": "F in place of N (built at N102), 1.0 Å into the electrode from the electrode's outer plane at interface 1: Ti123, bonded to the added F, with bonds to three O, two N and one F", "r²SCAN": -0.32, "LAK": -0.36, "PBEsol": -0.25}, {"member": "O in place of N (built at N102), 1.1 Å into the electrode from the electrode's outer plane at interface 1: Ti84, bonded to the added O, with bonds to five N and one O", "r²SCAN": 0.09, "LAK": 0.08, "PBEsol": 0.08}, {"member": "a vacancy of N (built at N102), 1.1 Å into the electrode from the electrode's outer plane at interface 1: Ti123, 2.0 Å from the defect's centre, with bonds to three O, two N and one Ti", "r²SCAN": -0.33, "LAK": -0.32, "PBEsol": -0.32}], "agreement": {"margin": 0.1, "all methods": {"on_each_member's_sign": {"agree": 4, "disagree": 0, "too_close_to_tell": 2}, "on_each_pair's_order": {"agree": 11, "disagree": 0, "too_close_to_tell": 4}}, "LAK against r²SCAN": {"on_each_member's_sign": {"agree": 4, "disagree": 0, "too_close_to_tell": 2}, "on_each_pair's_order": {"agree": 12, "disagree": 0, "too_close_to_tell": 3}, "mean_difference": -0.015, "mean_absolute_difference_as_percent_of_the_mean_size": 9.0, "mean_absolute_difference_in_changes_between_members_as_percent_of_their_mean_size": 11.2}, "PBEsol against r²SCAN": {"on_each_member's_sign": {"agree": 4, "disagree": 0, "too_close_to_tell": 2}, "on_each_pair's_order": {"agree": 11, "disagree": 0, "too_close_to_tell": 4}, "mean_difference": 0.035, "mean_absolute_difference_as_percent_of_the_mean_size": 15.0, "mean_absolute_difference_in_changes_between_members_as_percent_of_their_mean_size": 17.9}}}, {"quantity": "the change that the defect makes in an atom's N 1s binding energy, in eV", "methods_and_checks": ["XPS binding energies by ΔSCF in VASP 6.6.1, with plane waves to 420 eV and PAW potentials, in the meta-GGA r²SCAN, the meta-GGA LAK and the GGA PBEsol, each self-consistent. A binding energy is the total energy with one core electron taken from one atom, less the ground state's, with the atoms held. The valence electrons relax about the hole. The hole is spherical and has no spin, and the other core electrons are frozen, so there are no multiplets, spin–orbit splittings, satellites or widths. The structures were relaxed beforehand in our DFT code's r²SCAN. The runs have the one k-point (¼, ¼, 0), 0.2 eV of Gaussian smearing and no spin. The electron goes to the Fermi level, so the cell stays neutral. The hole's periodic images are removed by this study's own model of a Gaussian charge between grounded plates, with the oxide's calculated optical permittivity. The metal's electrons screen the hole, partly on its own atom, whose gain is counted in the bands within about 1 eV of the Fermi level. Holes are made only in the metal and within about 5.5 Å of it, since in so small a cell a further one and its images can pull the oxide's conduction band down to the Fermi level. The defect has the lowest form that a search found near its site, from starts that were built by rule or proposed by learned potentials. It's named as it was built, and its bonds show what it became. Only a few of the added and near atoms have a hole. Most near ones were picked for a bond to an added atom or for the largest change of their potential in our DFT code, so they aren't typical. The Fermi level sets its charge. Its own images are removed by that model too, with the static permittivity and a charge that is fitted to the far atoms' levels. Each binding energy is calculated as a difference from the same line in a gas, and put on an absolute scale by the measured N 1s at 405.56 eV in NH₃ (as given in Huang, J. Chem. Theory Comput., 20, 7990, 2024). A shift uses no measured value. Against measurements, this study's HSE06 values (r²SCAN's at metals) were off on average by 0.32 eV (28.4%) in 55 shifts of atoms at interfaces or defects (with the right sign in 50 of the 51 of 0.3 eV or more), 0.33 eV (12.1%) in 16 shifts between layers (with the right sign in 16 of the 16 of 0.3 eV or more) and 0.42 eV (42% of a typical shift of 1 eV) in 38 lines counted from another element's or from a metal's Fermi level. Our marks are 25% with nine right signs in ten for each of the first two groups, and 0.5 eV for the third. By those, the first misses. Without GeO₂'s values, whose miss led us to change Ge's PAW file, the first group was 0.29 eV (26.6%) off, and the first misses. 49 more measured values have no calculated one. A measured peak's assignment to a bonding is itself often inferred, and some were measured on another shell, as Ga's and Ge's 3d. As a test of the frozen core, HSE06's shifts between gas molecules were set against all-electron ΔSCF in PySCF: N 1s was, on average over 5 shifts, 0.07 eV (2%) off. Each value is one atom's, in one small model, and atoms of one bonding differ by a few tenths of an eV in a glass. The core is frozen but for the hole."], "members": [{"member": "C in place of N (built at N102), 1.1 Å into the electrode from the electrode's outer plane at interface 1: N107, 3.0 Å from the defect's centre, with bonds to six Ti", "r²SCAN": -0.11, "LAK": -0.12, "PBEsol": -0.1}, {"member": "F in place of N (built at N102), 1.0 Å into the electrode from the electrode's outer plane at interface 1: N101, 3.0 Å from the defect's centre, with bonds to six Ti", "r²SCAN": 0.24, "LAK": 0.25, "PBEsol": 0.21}, {"member": "O in place of N (built at N102), 1.1 Å into the electrode from the electrode's outer plane at interface 1: N101, 3.0 Å from the defect's centre, with bonds to six Ti", "r²SCAN": 0.2, "LAK": 0.21, "PBEsol": 0.18}, {"member": "a vacancy of N (built at N102), 1.1 Å into the electrode from the electrode's outer plane at interface 1: N63, 3.0 Å from the defect's centre, with bonds to six Ti", "r²SCAN": 0.09, "LAK": 0.08, "PBEsol": 0.08}], "agreement": {"margin": 0.1, "all methods": {"on_each_member's_sign": {"agree": 2, "disagree": 0, "too_close_to_tell": 2}, "on_each_pair's_order": {"agree": 4, "disagree": 0, "too_close_to_tell": 2}}, "LAK against r²SCAN": {"on_each_member's_sign": {"agree": 3, "disagree": 0, "too_close_to_tell": 1}, "on_each_pair's_order": {"agree": 5, "disagree": 0, "too_close_to_tell": 1}, "mean_difference": 0.0, "mean_absolute_difference_as_percent_of_the_mean_size": 6.2, "mean_absolute_difference_in_changes_between_members_as_percent_of_their_mean_size": 6.9}, "PBEsol against r²SCAN": {"on_each_member's_sign": {"agree": 2, "disagree": 0, "too_close_to_tell": 2}, "on_each_pair's_order": {"agree": 4, "disagree": 0, "too_close_to_tell": 2}, "mean_difference": -0.0125, "mean_absolute_difference_as_percent_of_the_mean_size": 10.9, "mean_absolute_difference_in_changes_between_members_as_percent_of_their_mean_size": 11.2}}}]}